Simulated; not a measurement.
{"formula": "BaFeI4", "space_group": "I4_122", "property": "relaxed structure and formation energy", "method": {"name": "r²SCAN+U+rVV10 (U = 2.5 eV on Fe)", "program": "our DFT code", "known_error": "On oxides and halides with a U in our tests, it missed measured formation enthalpies by 0.03 eV per atom and volumes by 2% on average. Its competing phases and elements may have used any of our builds. Put on one zero, their energies agreed within 0.13 meV per atom in nine of ten, but about one magnetic run in fifty ended in another state."}, "notes": ["A learned potential took the relaxation's first steps, and DFT finished it. No distortion of lower symmetry was looked for, except any that an order of spins or orbitals brings, so the crystal may be unstable against one.", "The values with spin–orbit coupling rest on a further run, with no atom moved and the spins started along c. All the others leave it out. In our tests on six compounds, our DFT code and VASP differed by 0.01 eV per atom on average in the coupling's effect on the formation energy.", "The hull is built from a list of measured and predicted phases of these elements, in the same method. Most of those were relaxed by a learned potential and then loosely by DFT, which in a few left the potential's cell as it was.", "The energies of the metals with a U, and of O₂, F₂ and Cl₂, each have a shift that is fitted to measured formation enthalpies.", "The formation energy is relative to bcc Ba, Fe's fitted energy and solid I₂.", "Our list of phases has no other structure of this formula, so none was compared.", "In our tests on five chlorides and bromides, the gap in r²SCAN with a U was up to 1.5 eV too narrow.", "r²SCAN+U+rVV10 can choose the wrong magnetic order, or give one to a crystal that really has none.", "With a U, an order of the d orbitals can distort a crystal far more than it really does."], "caution": "Some of these results are doubtful; see the notes after them.", "structure": {"cell": {"a": 10.909, "c": 9.339}, "sites": [["Ba", "4a", 0, 0, 0], ["Fe", "4b", 0, 0, 0.5], ["I", "16g", 0.0045, 0.1862, 0.3194]], "relaxed_in": "r²SCAN+U+rVV10 (U = 2.5 eV on Fe)", "before_relaxation": {"source": "a guess, made by putting other elements into a known structure and scaling its cell", "space_group": "I4_1/amd", "origin_choice": 2, "cell": {"a": 11.069, "c": 9.398}, "sites": [["Ba", "4a", 0, 0.75, 0.125], ["Fe", "4b", 0, 0.25, 0.375], ["I", "16h", 0, 0.0667, 0.1913]]}}, "values": {"formation_energy_eV_per_atom": -1.181, "energy_above_hull_meV_per_atom": 82, "band_gap_eV": 2.65, "gap_is_direct": false, "least_direct_gap_eV": 2.7, "density_g_per_cm3": 4.19, "volume_Å3_per_atom": 46.31, "magnetic_order": "antiferromagnetic", "kind_of_order_is_decided_in_this_method": true, "net_moment_μB_per_formula_unit": 0.0, "formation_energy_with_spin_orbit_eV_per_atom": -1.164, "band_gap_with_spin_orbit_eV": 2.57, "dimensions_of_bonding": 3, "is_polar": false, "nearest_neighbours_Å": {"Fe–I": 2.64, "Ba–I": 3.48}, "neighbours": {"Ba": "8 I (4 at 3.48 and 4 at 3.61 Å)", "Fe": "4 I at 2.64 Å [FeI₄ tetrahedron, angles 101 to 116°]", "I": "1 Fe at 2.64 Å and 2 Ba at 3.48 and 3.61 Å"}, "lowest_mixture_of_other_formulas": [{"formula": "FeI2", "space_group": "C2/m", "share_of_atoms": 0.5, "formation_energy_eV_per_atom": -0.431, "structure_is_from": "the Materials Project"}, {"formula": "BaI2", "space_group": "Pnma", "share_of_atoms": 0.5, "formation_energy_eV_per_atom": -2.096, "structure_is_from": "the Materials Project"}], "energy_above_that_mixture_meV_per_atom": 82}, "notes_on_the_results": {"notes": ["The crystal's structure is within 0.1 Å of space group I4_1/amd.", "The crystal's relaxation began in space group I4_1/amd with 12 atoms in the primitive cell, and didn't keep that symmetry.", "Through its 8 I, Ba shares edges with 4 Ba and 2 Fe, and corners with 4 Fe. Through its 4 I, Fe shares edges with 2 Ba, and corners with 4 Ba.", "Occupations of the d shells' natural orbitals, out of 1 for each spin, with U = 2.5 eV on Fe: Fe, majority 1.00 × 5 and minority 0.99, 0.12, 0.10, 0.07, 0.05.", "The electrons with a U may settle in several states, and this is the lowest that a search found in this cell. The orbitals with a U have less symmetry than the starting structure, and the atoms were free to follow.", "The band gap is indirect, from a point near k = (0.5, 0.5, 0.44) to Γ. The least direct gap lies at a point near k = (0.5, 0.42, 0.39). Here k is in the reciprocal axes of the conventional cell."]}, "run_times": {"relaxation_and_ground_state": ["The learned potential PET-OMat, first guess at the structure, which DFT may not use (12 atoms): 12 s on 4 vCPUs (AMD EPYC).", "Our DFT code, r²SCAN+U+rVV10 single point, 12 runs (spin-polarised): from 16 s to 67 s (both of those: 12 atoms, 3×3×3 k-mesh) on 4 vCPUs (Intel Xeon), summing to 7.2 min.", "Our DFT code, r²SCAN+U+rVV10 single point, 2 runs (24 atoms, 12 k-points, spin-polarised, light settings): 17 to 21 s each on 16 vCPUs (Intel Xeon).", "Our DFT code, r²SCAN+U+rVV10 search for the lowest filling of the orbitals, 3 runs (12 atoms, 4 k-points, spin-polarised, light settings): 1.7 to 8.5 min each on 4 vCPUs (Intel Xeon), summing to 17 min.", "Our DFT code, r²SCAN+U+rVV10 relaxation, 5 runs (12 atoms, spin-polarised): from 17 s (3×3×3 k-mesh, 2 steps) to 36 s (3×3×3 k-mesh, 7 steps) on 16 vCPUs (Intel Xeon), summing to 2.1 min.", "Our DFT code, r²SCAN+U+rVV10 single point (12 atoms, 3×3×3 k-mesh, light settings): 56 s on 4 vCPUs (Intel Xeon).", "Our DFT code, r²SCAN+U+rVV10 single point with band energies, 3 runs (12 atoms, spin-polarised): from 24 s (4×4×4 k-mesh, bands at 19 k-points) to 43 s (4×4×4 k-mesh, bands at 33 k-points) on 16 vCPUs (Intel Xeon), summing to 96 s.", "Our DFT code, r²SCAN+U+rVV10+SOC single point with band energies (12 atoms, 3×3×3 k-mesh, bands at 15 k-points): 61 s on 16 vCPUs (Intel Xeon).", "Together these used 3.1 vCPU-hours."]}}